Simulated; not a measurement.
{"material": "Al0.75Sc0.25N with Ca on 2.08% of the cation sites and Hf on 2.08% of the cation sites, stress-free", "series": ["Al0.75Sc0.25N with 1 X on cation sites and 1 Hf on cation sites, in a cell of 48 formula units, stress-free: the element X changes", "Al0.75Sc0.25N with 1 Ca on cation sites and 1 X on cation sites, in a cell of 48 formula units, stress-free: the element X changes", "Al0.75Sc0.25N with n Ca on cation sites and n Hf on cation sites, in a cell of 48 formula units, stress-free: the number n changes"], "method": "Plane-wave PAW DFT in our DFT code, with static nuclei, in a neutral periodic cell of 48 formula units, Al34Sc12HfCaN48. Structures were searched with the learned potential PET-MAD, which also proposed the steps, and relaxed on r²SCAN+rVV10's forces at the k-point (¼, ¼, ¼). Values in r²SCAN, PBEsol and LDA are each relaxed again in that functional, on its own lattice, and HSE06's are single points on the r²SCAN+rVV10 structures. Energies, gaps and charges are taken on four k-points that include Γ, after a search for lower electronic states, which also tries spin in the main method, and in the others if the gap is narrow. A gap is between the last filled and the first empty level there, a defect's included. The smooth cutoff is centred at 570 eV, or 510 eV in HSE06. The cell's size and c/a are free, and it keeps its hexagonal or cubic shape. The cations are in one fixed quasi-random arrangement. Coordinations are Hoppe's effective ones, with their weighted bond lengths. The layered structure is the wurtzite's own cell, relaxed with each column's mean buckling held at zero, so it needn't be a minimum. Rock salt and zinc blende have a quasi-random arrangement of their own. Two cells' levels are lined up by the mean electrostatic potential at their N atoms. There is no vibrational, surface or interface energy.", "known_errors": ["The checks against measurements give mean differences, for r²SCAN+rVV10 unless another method is named. Our marks were set beforehand. A value's is in brackets, and changes between compositions or stresses have to be within 50% of their size, with 80% going the right way.", "The lattice constant a, against AlScN and GaScN films: 0.8% off on 13 values (mark 1%); the changes are 31% off; 9 of 9 go the right way. This met our marks.", "The ratio c/a, against AlScN, AlBN, GaScN and ZnMgO films: 0.9% off on 20 values (mark 1.5%); the changes are 33% off; 12 of 12 go the right way. This met our marks.", "The HSE06 gap, against AlScN, AlBN, AlYN and ZnMgO films: 12% off on 13 values (mark 10%); the changes are 39% off; 7 of 8 go the right way. This missed our marks.", "The dopant's share past which rock salt is lower than wurtzite, against where it first appears in films: 33% off on 4 values (mark 25%). This missed our marks. It's 49% against 35 to 40% in AlScN, 37% against 58% in ZnMgO, and 19% against 30% in AlCrN.", "Other dopants weren't checked, nor the effects of vacancies or strain.", "VASP's r²SCAN+rVV10 differs by 1% on 7 energies (of 339 meV per formula unit on average).", "In undoped crystals, on 33 energies (of 350 meV per formula unit on average), the differences from the RPA are 3% for r²SCAN+rVV10, 5% for r²SCAN, 9% for PBEsol, 6% for LDA and 4% for HSE06.", "A doped cell's stress-free phases are searched twice, the second time harder. So a lower form may remain.", "Another quasi-random arrangement of the dopants changed 36 energies between phases by 5% on average, and 27 meV per formula unit at most."], "energy_over_the_wurtzite_phase_meV_per_formula_unit": {"layered hexagonal (held flat)": {"r²SCAN+rVV10": 111.9, "r²SCAN": 122.5, "PBEsol": 73.6, "LDA": 65.4, "HSE06": 109.7, "methods_agree_on_the_sign": "yes"}, "rock salt": {"r²SCAN+rVV10": 162.3, "r²SCAN": 207.6, "PBEsol": 80.2, "LDA": 59.4, "HSE06": 167.9, "methods_agree_on_the_sign": "yes"}, "zinc blende": {"r²SCAN+rVV10": 115.8, "r²SCAN": 114.7, "PBEsol": 107.9, "LDA": 111.6, "HSE06": 119.5, "methods_agree_on_the_sign": "yes"}}, "lowest_of_these": {"r²SCAN+rVV10": "wurtzite", "r²SCAN": "wurtzite", "PBEsol": "wurtzite", "LDA": "wurtzite", "HSE06": "wurtzite"}, "changes": {"from": "AlN with Sc on 25% of the cation sites, stress-free", "the layered hexagonal (held flat) phase's energy over the wurtzite phase's, in meV per formula unit": {"r²SCAN+rVV10": 0.3, "r²SCAN": 0.2, "PBEsol": -1.2, "LDA": -1.0, "HSE06": 0.0, "methods_agree_on_the_sign": "too close to tell"}, "the rock salt phase's energy over the wurtzite phase's, in meV per formula unit": {"r²SCAN+rVV10": 4.6, "r²SCAN": 5.2, "PBEsol": 5.7, "LDA": 6.0, "HSE06": 7.6, "methods_agree_on_the_sign": "yes"}, "the zinc blende phase's energy over the wurtzite phase's, in meV per formula unit": {"r²SCAN+rVV10": 16.0, "r²SCAN": 15.8, "PBEsol": 14.5, "LDA": 15.1, "HSE06": 15.8, "methods_agree_on_the_sign": "yes"}, "the wurtzite phase's gap, in eV": {"r²SCAN+rVV10": -0.16, "r²SCAN": -0.18, "PBEsol": -0.12, "LDA": -0.11, "HSE06": -0.12, "methods_agree_on_the_sign": "yes"}, "the wurtzite phase's last filled and first empty levels, in eV": {"HSE06": [0.18, 0.06]}}, "phases": {"wurtzite": {"search": "PET-MAD relaxed 51 starts, of which 51 kept this phase, and r²SCAN+rVV10 refined 2.", "r²SCAN+rVV10": {"a_A": 3.243, "c_A": 5.02, "c_over_a": 1.548, "mean_u": 0.3918, "least_and_most_buckling_of_a_column_A": [0.33, 0.64], "volume_per_cation_site_A3": 22.86, "by_element": {"Al": {"coordination": 4.0, "bond_A": 1.904, "bader_charge_e": 2.49}, "Sc": {"coordination": 4.0, "bond_A": 2.077, "bader_charge_e": 1.88}, "Ca": {"coordination": 4.0, "bond_A": 2.237, "bader_charge_e": 1.42}, "Hf": {"coordination": 4.0, "bond_A": 2.055, "bader_charge_e": 2.35}, "N": {"coordination": 3.8, "bond_A": 1.936, "bader_charge_e": -2.32}}}, "r²SCAN": {"a_A": 3.246, "c_A": 5.034}, "PBEsol": {"a_A": 3.249, "c_A": 5.01}, "LDA": {"a_A": 3.225, "c_A": 4.959}, "gap_eV": {"r²SCAN+rVV10": 3.77, "r²SCAN": 3.79, "PBEsol": 3.31, "LDA": 3.29, "HSE06": 4.69}}, "layered hexagonal (held flat)": {"r²SCAN+rVV10": {"a_A": 3.417, "c_A": 4.283, "c_over_a": 1.254, "mean_u": 0.5, "least_and_most_buckling_of_a_column_A": [0.0, 0.0], "volume_per_cation_site_A3": 21.66, "by_element": {"Al": {"coordination": 4.5, "bond_A": 1.973, "bader_charge_e": 2.51}, "Sc": {"coordination": 4.9, "bond_A": 2.107, "bader_charge_e": 1.88}, "Ca": {"coordination": 4.9, "bond_A": 2.22, "bader_charge_e": 1.38}, "Hf": {"coordination": 4.9, "bond_A": 2.08, "bader_charge_e": 2.37}, "N": {"coordination": 4.5, "bond_A": 2.005, "bader_charge_e": -2.33}}}, "r²SCAN": {"a_A": 3.421, "c_A": 4.29}, "PBEsol": {"a_A": 3.423, "c_A": 4.273}, "LDA": {"a_A": 3.397, "c_A": 4.233}, "gap_eV": {"r²SCAN+rVV10": 2.22, "r²SCAN": 2.24, "PBEsol": 1.8, "LDA": 1.75, "HSE06": 3.06}, "last_filled_and_first_empty_levels'_shifts_from_the_wurtzite_phase_eV": {"HSE06": [1.16, -0.47]}}, "rock salt": {"search": "PET-MAD relaxed 51 starts, of which 51 kept this phase, and r²SCAN+rVV10 refined 2.", "r²SCAN+rVV10": {"a_A": 4.203, "volume_per_cation_site_A3": 18.56, "by_element": {"Al": {"coordination": 5.8, "bond_A": 2.066, "bader_charge_e": 2.52}, "Sc": {"coordination": 5.9, "bond_A": 2.16, "bader_charge_e": 1.89}, "Ca": {"coordination": 5.9, "bond_A": 2.23, "bader_charge_e": 1.36}, "Hf": {"coordination": 5.9, "bond_A": 2.134, "bader_charge_e": 2.42}, "N": {"coordination": 5.8, "bond_A": 2.089, "bader_charge_e": -2.34}}}, "r²SCAN": {"a_A": 4.209}, "PBEsol": {"a_A": 4.203}, "LDA": {"a_A": 4.168}, "gap_eV": {"r²SCAN+rVV10": 1.8, "r²SCAN": 1.82, "PBEsol": 1.32, "LDA": 1.24, "HSE06": 2.62}, "last_filled_and_first_empty_levels'_shifts_from_the_wurtzite_phase_eV": {"HSE06": [1.09, -0.98]}}, "zinc blende": {"search": "PET-MAD relaxed 51 starts, of which 51 kept this phase, and r²SCAN+rVV10 refined 2.", "r²SCAN+rVV10": {"a_A": 4.519, "volume_per_cation_site_A3": 23.08, "by_element": {"Al": {"coordination": 4.0, "bond_A": 1.91, "bader_charge_e": 2.48}, "Sc": {"coordination": 4.0, "bond_A": 2.067, "bader_charge_e": 1.86}, "Ca": {"coordination": 4.0, "bond_A": 2.229, "bader_charge_e": 1.41}, "Hf": {"coordination": 4.0, "bond_A": 2.041, "bader_charge_e": 2.3}, "N": {"coordination": 3.8, "bond_A": 1.942, "bader_charge_e": -2.3}}}, "r²SCAN": {"a_A": 4.526}, "PBEsol": {"a_A": 4.523}, "LDA": {"a_A": 4.486}, "gap_eV": {"r²SCAN+rVV10": 2.69, "r²SCAN": 2.72, "PBEsol": 2.26, "LDA": 2.25, "HSE06": 3.47}, "last_filled_and_first_empty_levels'_shifts_from_the_wurtzite_phase_eV": {"HSE06": [0.28, -0.94]}}}, "r²SCAN+rVV10_structure_of_the_wurtzite_phase": {"cell_A": [[9.728, 0.0, 0.0], [0.0, 11.233, 0.0], [0.0, 0.0, 10.041]], "fractional_positions": {"Al": "0.9986 0.0039 0.0017; 0.1626 0.2502 0.0029; 0.0004 0.1625 0.2506; 0.1615 0.4052 0.2480; 0.9943 0.9999 0.5010; 0.1533 0.2534 0.5016; 0.9977 0.1621 0.7536; 0.1634 0.4137 0.7553; 0.0000 0.4940 0.9988; 0.1604 0.9233 0.2559; 0.0000 0.5011 0.5076; 0.1569 0.7541 0.5138; 0.9928 0.6688 0.7498; 0.1610 0.9231 0.7479; 0.3324 0.1744 0.2639; 0.5029 0.4114 0.2553; 0.5101 0.2501 0.4999; 0.3324 0.4957 0.0087; 0.5017 0.7489 0.9971; 0.5071 0.9226 0.2579; 0.5099 0.7527 0.5054; 0.5026 0.9142 0.7463; 0.8358 0.2450 0.0038; 0.6672 0.1624 0.2581; 0.6735 0.9969 0.5040; 0.8347 0.2415 0.5017; 0.6726 0.1577 0.7486; 0.6643 0.5032 0.0015; 0.8342 0.7519 0.9969; 0.8332 0.9233 0.2537; 0.6715 0.5054 0.5023; 0.8345 0.7511 0.5086; 0.6722 0.6762 0.7556; 0.8397 0.9167 0.7487", "Sc": "0.1618 0.7548 0.9809; 0.3303 0.0002 0.0091; 0.5036 0.2520 0.0019; 0.3329 0.9961 0.4817; 0.3289 0.1659 0.7344; 0.4994 0.4181 0.7433; 0.3342 0.6764 0.2422; 0.3273 0.4966 0.4820; 0.3354 0.6666 0.7399; 0.6729 0.9928 0.9957; 0.8331 0.4081 0.2524; 0.6668 0.6744 0.2417", "Ca": "0.0030 0.6692 0.2471", "Hf": "0.8347 0.4120 0.7413", "N": "0.9992 0.0031 0.1931; 0.1664 0.2426 0.1949; 0.9976 0.1631 0.4409; 0.1442 0.4102 0.4364; 0.9989 0.0032 0.6897; 0.1440 0.2563 0.6903; 0.9987 0.1690 0.9444; 0.1674 0.4145 0.9448; 0.0073 0.4782 0.1811; 0.1804 0.7769 0.1795; 0.9981 0.6647 0.4743; 0.1461 0.9105 0.4439; 0.0088 0.5042 0.6995; 0.1522 0.7588 0.7085; 0.9834 0.6543 0.9418; 0.1555 0.9335 0.9332; 0.3345 0.0079 0.2300; 0.5020 0.2466 0.2120; 0.3304 0.1863 0.4574; 0.5189 0.4135 0.4476; 0.3334 0.9855 0.6916; 0.5184 0.2422 0.6897; 0.3235 0.1741 0.9427; 0.4996 0.4280 0.9487; 0.3316 0.4841 0.2058; 0.5003 0.7707 0.1839; 0.3319 0.6842 0.4624; 0.5197 0.9109 0.4449; 0.3175 0.4895 0.6867; 0.5166 0.7548 0.6925; 0.3442 0.6565 0.9536; 0.4968 0.9059 0.9335; 0.6665 0.0044 0.2037; 0.8320 0.2326 0.1926; 0.6707 0.1621 0.4476; 0.8341 0.4132 0.4709; 0.6708 0.9957 0.6969; 0.8345 0.2336 0.6899; 0.6801 0.1685 0.9355; 0.8295 0.4118 0.9488; 0.6562 0.4941 0.1883; 0.8238 0.7739 0.1795; 0.6717 0.6673 0.4510; 0.8346 0.9155 0.4462; 0.6721 0.5169 0.6924; 0.8330 0.7543 0.6982; 0.6685 0.6676 0.9472; 0.8514 0.9114 0.9349"}}, "run_times": ["one phase's search with PET-MAD, and its r²SCAN+rVV10 relaxations in our DFT code, 6 runs (96 atoms): 138 to 259 s each on 8 vCPUs (AMD EPYC, Intel Xeon).", "one route's r²SCAN+rVV10 relaxations and elastic bands in our DFT code, with starts and steps from PET-MAD (96 atoms): 997 s on 8 vCPUs (Intel Xeon).", "r²SCAN+rVV10 single points in our DFT code, with a search for lower electronic states and Bader charges (96 atoms): 690 s on 8 vCPUs (AMD EPYC).", "the phases, bands and saddle relaxed again in r²SCAN, in our DFT code, with steps from PET-MAD (96 atoms): 404 s on 8 vCPUs (AMD EPYC).", "r²SCAN single points in our DFT code, with a search for lower electronic states (96 atoms): 333 s on 8 vCPUs (AMD EPYC).", "the phases, bands and saddle relaxed again in PBEsol, in our DFT code, with steps from PET-MAD (96 atoms): 452 s on 8 vCPUs (AMD EPYC).", "PBEsol single points in our DFT code, with a search for lower electronic states (96 atoms): 94 s on 8 vCPUs (AMD EPYC).", "the phases, bands and saddle relaxed again in LDA, in our DFT code, with steps from PET-MAD (96 atoms): 427 s on 8 vCPUs (AMD EPYC).", "LDA single points in our DFT code, with a search for lower electronic states (96 atoms): 77 s on 8 vCPUs (AMD EPYC).", "HSE06 single points in our DFT code, with a search for lower electronic states (96 atoms): 39 s on one H100."]}